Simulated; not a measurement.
{"formula": "Ba2Sn(OH)8", "space_group": "P2_1/c", "property": "Mössbauer parameters", "of": {"nucleus": "119Sn"}, "method": {"name": "r²SCAN", "program": "dft", "known_error": "In our tests its isomer shifts missed 27 measured ones by 0.12 mm/s on average, and its splittings were typically a quarter off, and too large for tin(II)."}, "notes": ["The parameters are for atoms at rest. Velocities are for the γ ray of 23.87 keV. The splitting has the sign of eQVzz, for the excited level's tabulated quadrupole moment Q of −132 mb (Stone, IAEA, INDC(NDS)-0833, 2021).", "The isomer shift is against CaSnO₃ or SnO₂, from the density at the nucleus by a straight line that is fitted to the measured shifts of 27 sites. How well it ranks similar crystals hasn't been tested.", "Spin–orbit coupling is left out, which can move the gradients at and beside Sn. In our tests it moved some heavy elements' by next to nothing, and Bi's in Bi₂Se₃ by over half.", "The remaining notes are on the crystal's structure and ground state.", "The gap in r²SCAN is typically 20 to 30% too narrow, by our tests."], "structure": {"cell": {"a": 6.2, "b": 11.427, "c": 6.462, "beta": 113.88}, "sites": [["Ba", "4e", 0.2751, 0.131, 0.6078], ["Sn", "2a", 0, 0, 0], ["O", "4e", 0.0056, 0.1666, 0.8725], ["O", "4e", 0.1158, 0.5593, 0.2618], ["O", "4e", 0.3448, 0.0313, 0.2314], ["O", "4e", 0.4218, 0.7285, 0.4592], ["H", "4e", 0.1492, 0.6947, 0.7321], ["H", "4e", 0.2309, 0.6238, 0.3343], ["H", "4e", 0.3448, 0.7425, 0.0522], ["H", "4e", 0.4171, 0.0856, 0.1634]], "relaxed_in": "r²SCAN", "starting_structure": "a guess, made by putting other elements into another crystal's structure, and relaxing or resizing it with learned potentials"}, "values": {"sites": {"Sn": {"isomer_shift_mm_per_s": 0.1, "quadrupole_splitting_mm_per_s": 0.43, "Vzz_1e21_V_per_m2": -4.72, "asymmetry": 0.78, "Vzz_axis": "towards a neighbouring O"}}}, "ground_state": {"method": "r²SCAN", "program": "dft", "energy_above_hull_meV_per_atom": 0, "magnetic_order": "none"}, "notes_on_the_results": {"notes": ["By Löwdin's projections, Sn's valence shell holds 0.81 s and 1.43 p electrons, of which the p orbital along the axis of Vzz holds 0.49 electrons, and the two across it 0.47 each on average. These counts move charge from anions to cations, so they compare only between sites with like neighbours, and to about 0.03 electron. In our tests an imbalance of under 0.2 electron followed the gradient poorly. In a few test crystals an s electron was worth about +3.6 mm/s of shift, and a p electron −0.4."]}, "run_times": {"this_property": ["r²SCAN single point with electric field gradients (38 atoms, 96 k-points): 13 s on 16 vCPUs (Intel Xeon).", "r²SCAN single point (38 atoms, 96 k-points): 20 s on 16 vCPUs (Intel Xeon).", "Together these used 8.8 vCPU-minutes."]}}